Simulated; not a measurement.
{"formula": "K3CeNp2Se6", "space_group": "C2/m", "property": "refractive index and optical absorption", "method": {"name": "r²SCAN+rVV10 by independent particles, moved to HSE06's gap, without excitons, local fields, phonons or spin–orbit coupling", "program": "dft", "known_error": "We have no test on magnets, and in our tests on 54 other crystals with direct gaps over 1.2 eV, it missed the refractive index measured below the gap by 3% on average."}, "notes": ["Spin–orbit coupling, which is left out, splits a partly filled f shell, and may change the gap and this spectrum markedly.", "The onsets share the error of HSE06's gap. We have no test on such magnets, and in our tests on four magnetic dioxides of actinides HSE06 missed the measured gap by 0.3 eV on average.", "Coordinates of k are in the reciprocal axes of the conventional cell.", "The remaining notes are on the crystal's structure and ground state.", "r²SCAN leaves the 4f electron of trivalent Ce at the Fermi level, which can make an insulator a metal. A partly filled 4f shell has several states in r²SCAN, and a calculation can end in one that is up to 0.1 eV per atom above the lowest.", "A partly filled 5f shell has several states in r²SCAN, and a calculation can end in one that is up to 0.1 eV per atom above the lowest, with another gap and another ranking of the magnetic orders.", "The ground state's moments on neptunium are the spins alone, without the orbital moments that spin–orbit coupling brings. The real moments on neptunium, and their order, may be quite different, or they may vanish.", "r²SCAN puts the filled 5f levels of neptunium too high and the empty ones too low, so the real gap may be much wider than r²SCAN's.", "r²SCAN+rVV10 can choose the wrong magnetic order, or give one to a crystal that really has none."], "caution": "Some of these results are doubtful; see the notes after them.", "structure": {"cell": {"a": 7.496, "b": 12.969, "c": 7.95, "beta": 108.21}, "sites": [["K", "2a", 0, 0, 0], ["K", "4g", 0, 0.3343, 0], ["Ce", "2d", 0, 0.5, 0.5], ["Np", "4h", 0, 0.167, 0.5], ["Se", "4i", 0.2354, 0, 0.7129], ["Se", "8j", 0.2394, 0.3316, 0.7133]], "relaxed_in": "r²SCAN+rVV10", "starting_structure": "a calculated one from the Alexandria database"}, "values": {"refractive_index_at_long_wavelengths": 2.3, "electronic_permittivity": 5.29, "refractive_index_at_589_nm": 2.63, "refractive_index_at_589_nm_by_polarisation": {"perpendicular to the ab plane": 2.27, "along b": 2.59, "along a": 3.02}, "birefringence_at_long_wavelengths": 0.301, "birefringence_at_589_nm": 0.748, "abbe_number": null, "onset_of_direct_absorption_at_1_per_μm_eV": 2.16, "onset_above_band_gap_eV": 0.5, "onset_of_direct_absorption_at_10_per_μm_eV": 2.4, "direct_absorption_at_589_nm_per_μm": 0.56, "efficiency_of_an_ideal_solar_cell_0.5_μm_thick_by_direct_absorption_percent": 15.3}, "ground_state": {"method": "r²SCAN+rVV10", "program": "dft", "energy_above_hull_meV_per_atom": 0, "magnetic_order": "ferromagnetic", "kind_of_order_is_decided_in_this_method": false}, "notes_on_the_results": {"notes": ["Every transition is moved up by 1.15 eV, which makes the least direct gap 1.96 eV, as in HSE06. The band gap in HSE06 is 1.66 eV, and without phonons nothing is absorbed between the two.", "The transition across r²SCAN+rVV10's least direct gap, at the zone-boundary point k = (0, 1, 0), is weak: its Kane energy 2|p|²/m is 0.02 eV, as a mean over polarisations. The first transition at that point whose mean Kane energy is 1 eV or more lies 2.16 eV higher.", "Some polarisation reaches 1 per μm at 2.08 eV, and at 2.27 eV all of them do, a spread of 0.19 eV. The first polarisation lies nearly perpendicular to the bc plane and the last perpendicular to the ab plane, 81° apart.", "Up to 9 eV, the mean ε₂, smoothed by 0.1 eV, has peaks of 2.9 at 2.6 eV, 5.4 at 5.4 eV and 7.3 at 7.9 eV.", "Light of 589 nm lies above the direct gap, so the index there is the real part of a complex one, which we haven't tested and which can change fast with the wavelength. The mean index rises by 0.0553 from 656 to 486 nm, for an Abbe number of 29.5, which doesn't count, since the crystal absorbs at or near those wavelengths.", "The mean indices, the absorption, its onsets and the efficiency are from n and k averaged over the three principal polarisations, whose permittivities are the eigenvalues of the complex tensor. The electronic permittivity is the mean of those eigenvalues in the static limit, and so needn't be the mean index squared. At 589 nm the three polarisations have indices of 2.27, 2.59 and 3.02, and coefficients 4πk/λ of 0.19, 0.33 and 1.2 per μm. The onsets that are given for single polarisations are for linear ones, which needn't be these. Where the polarisations differ much, a real film or powder can be far from their mean, depending on its grains' size and orientation.", "Sunlight (AM1.5G) offers 23.7 mA/cm² above the band gap of 1.66 eV, of which a film 500 nm thick on a mirror, with no reflection at its front, absorbs 12.4 by direct transitions. With only the radiative loss of a perfect absorber with that gap, a film's efficiency would be 15.3%. With so indirect a gap a real film also absorbs with a phonon's help, as silicon does, and could be far more efficient. That is as uncertain as the absorption near the edge.", "The shift exceeds the gap that it corrects, so the strength of the absorption near the edge is uncertain. Where that absorption is strong, the index is uncertain too, even at long wavelengths. A first run for the spectrum, which isn't listed, settled in another electronic state. It was repeated from the ground state's saved density, and its time includes finding that density again. That density is from an SCF without the optical output, with a smearing of 0.05 eV, starting moments of up to 3.75 μB (the ground state's reach 3.75) and the setting mixing: {negative_modes: turned}. The listed iterations are the optical run's alone. The same happened to the run for the transitions at the least direct gap. In a magnet one shift for all transitions is crude, and those within an ion's own shell, which colour many such crystals, are missing. With Np, spin–orbit coupling could lower the edge by anything from almost nothing to about 1.2 eV, and no value from this spectrum is corrected for that. If p, d or f levels of Np form a band edge, spin–orbit coupling mixes them, which can brighten a weak or forbidden transition, though not one that parity forbids, and can shrink the spread between polarisations. r²SCAN+rVV10 misplaces the f levels of Ce and Np, so the transitions from or to them are unreliable.", "The remaining notes are on the crystal's structure and ground state.", "The magnetic order is undecided, since the runs disagree on how the lowest states rank.", "The magnetic order is in doubt, since the runs that ranked the orders may have filled the orbitals differently."]}, "run_times": {"this_property": ["HSE06 single point with band energies, 2 runs (12 atoms, 3×3×3 k-mesh, bands at 6 k-points, spin-polarised): 5.7 to 14 min each on 16 vCPUs.", "PBEsol+U single point, 2 runs (12 atoms, 8 k-points, spin-polarised): 24 s to 5.0 min each on 4 vCPUs (Intel Xeon).", "PBEsol+U search for the lowest filling of the orbitals (12 atoms, 8 k-points, spin-polarised, light settings): 70 s on 4 vCPUs (Intel Xeon).", "r²SCAN+rVV10 single point with independent-particle optics, 2 runs (12 atoms, 5×5×5 k-mesh, spin-polarised): 17 min (1 k-point for the optics, 56 empty bands) and 17 min (101 empty bands, k·p interpolation between the k-points) on 16 vCPUs (Intel Xeon).", "Together these used 14 vCPU-hours."]}}